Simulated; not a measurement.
{"formula": "AgInCl5", "space_group": "C2/c", "property": "relaxed structure and formation energy", "method": {"name": "r²SCAN+rVV10", "program": "dft", "known_error": "On layered crystals in our tests, it missed measured formation enthalpies by 0.08 eV per atom and volumes by 1.9% on average. Its competing phases and elements may have used any of our builds. Put on one zero, their energies agreed within 0.13 meV per atom in nine of ten, but about one magnetic run in fifty ended in another state."}, "notes": ["The hull is built from a list of measured and predicted phases of these elements, in the same method. Most of those were relaxed by a learned potential and then loosely by DFT, which in a few left the potential's cell as it was.", "In our tests the cohesive energies of 22 transition metals missed by 0.4 eV per atom on average, and a compound carries its elements' errors in proportion.", "A label such as Cl1 counts that element's sites, in the structure's order.", "The formation energy is relative to fcc Ag, fcc In and Cl₂ molecules.", "Our list of phases has no other structure of this formula, so none was compared.", "Without a U, the gap in r²SCAN+rVV10 of a compound with moments on an open d shell can be several times too narrow.", "r²SCAN+rVV10 can choose the wrong magnetic order, or give one to a crystal that really has none."], "values": {"formation_energy_eV_per_atom": -1.02, "energy_above_hull_meV_per_atom": 61, "cohesive_energy_eV_per_atom": 2.79, "band_gap_eV": 0.58, "gap_is_direct": false, "least_direct_gap_eV": 0.67, "density_g_per_cm3": 3.67, "volume_Å3_per_atom": 25.86, "magnetic_order": "antiferromagnetic", "kind_of_order_is_decided_in_this_method": true, "net_moment_μB_per_formula_unit": 0.0, "dimensions_of_bonding": 2, "is_polar": false, "nearest_neighbours_Å": {"Ag–Cl": 2.46, "In–Cl": 2.5}, "neighbours": {"Ag": "4 Cl at 2.46 Å [AgCl₄, with angles of 89, 99, 100 and 149°]", "In": "6 Cl (2 at 2.50, 2 at 2.54 and 2 at 2.55 Å) [InCl₆ octahedron, angles 84 to 96°]", "Cl1": "2 In at 2.55 Å (130° apart)", "Cl2": "1 Ag at 2.46 Å and 1 In at 2.54 Å (Ag–Cl–In 89°)", "Cl3": "1 Ag at 2.46 Å and 1 In at 2.50 Å (Ag–Cl–In 90°)"}, "shortest_distances_of_other_pairs_Å": {"Ag–In": 3.5}, "lowest_mixture_of_other_formulas": [{"formula": "InCl3", "space_group": "C2/m", "share_of_atoms": 0.571, "formation_energy_eV_per_atom": -1.461, "structure_is_by_analogy": true}, {"formula": "Ag3Cl5", "space_group": "C2/m", "share_of_atoms": 0.381, "formation_energy_eV_per_atom": -0.621, "structure_is_by_analogy": true}, {"formula": "Cl2", "space_group": "Cmce", "share_of_atoms": 0.048, "formation_energy_eV_per_atom": -0.207, "structure_is_from": "the Materials Project"}], "energy_above_that_mixture_meV_per_atom": 61}, "structure": {"cell": {"a": 6.891, "b": 12.016, "c": 9.599, "beta": 114.37}, "sites": [["Ag", "4e", 0, 0.2251, 0.25], ["In", "4c", 0.25, 0.25, 0], ["Cl", "4e", 0, 0.8399, 0.25], ["Cl", "8f", -0.0344, 0.3578, 0.0463], ["Cl", "8f", 0.1685, 0.0932, 0.1384]], "relaxed_in": "r²SCAN+rVV10", "before_relaxation": {"source": "a calculated one from the Alexandria database", "space_group": "C2/c", "cell": {"a": 7.721, "b": 13.082, "c": 9.534, "beta": 112.21}, "sites": [["Ag", "4e", 0, 0.2358, 0.25], ["In", "4c", 0.25, 0.25, 0], ["Cl", "4e", 0, 0.8182, 0.25], ["Cl", "8f", 0.0215, 0.3625, 0.0651], ["Cl", "8f", 0.1461, 0.11, 0.1357]]}}, "notes_on_the_results": {"notes": ["DFT reaches this structure both by itself and after a learned potential has taken the relaxation's first steps. No distortion of lower symmetry was looked for, except any that an order of spins or orbitals brings, so the crystal may be unstable against one.", "Through its 4 Cl, Ag shares edges with 2 In. Through its 6 Cl, In shares edges with 2 Ag, and corners with 2 In (In–Cl–In 130°).", "The strongest bonds, judged by their lengths, form layers, and the shortest contact between those is Cl–Cl at 3.52 Å.", "The band gap is indirect, from the zone-boundary point k = (0, 0, 0.5) to the zone-boundary point k = (0, 1, 0.5). The least direct gap lies at a point near k = (0.49, 0, −0.75). Here k is in the reciprocal axes of the conventional cell."]}, "run_times": {"relaxation_and_ground_state": ["The learned potential PET-MAD, first guess at the structure, which DFT may not use (14 atoms): 14 s on 4 vCPUs (AMD EPYC).", "r²SCAN+rVV10 single point, 2 runs (14 atoms): 14 s (40 k-points, light settings) and 15 s (24 k-points, spin-polarised) on 4 vCPUs (Intel Xeon).", "r²SCAN+rVV10 single point, 23 runs (spin-polarised): from 4 s (14 atoms, 45 k-points, light settings) to 28 s (14 atoms, 128 k-points) on 16 vCPUs, summing to 4.7 min.", "r²SCAN+rVV10 relaxation, 5 runs (14 atoms, spin-polarised): from 7 s (24 k-points, 2 steps) to 30 s (3×3×3 k-mesh, 6 steps) on 16 vCPUs, summing to 90 s.", "r²SCAN+rVV10 single point with band energies, 2 runs (14 atoms, 120 k-points, spin-polarised): 45 s (bands at 40 k-points) and 59 s (bands at 118 k-points) on 16 vCPUs (Intel Xeon).", "Together these used 2.2 vCPU-hours."]}}